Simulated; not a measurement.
{"formula": "MgTeO3·6H2O", "space_group": "R3", "property": "phonon spectrum", "method": {"name": "harmonic phonons by finite displacements in r²SCAN+rVV10", "program": "Our DFT code for the forces and phonopy 4.13 for the interpolation, with our own scripts for the force constants and sums", "known_error": "In our tests of r²SCAN, 11 of 136 crystals with a measured structure had an imaginary mode, and in 7 crystals whose lowest mode was at 20i to 73i cm⁻¹, VASP's lay within 9 cm⁻¹ of it."}, "notes": ["The LO–TO splitting is from Born charges and ε∞ found by perturbation theory in our DFT code with r²SCAN.", "The optical frequencies at Γ are without the shift of the longitudinal modes.", "The zone's boundary is listed only where a wave doubles the cell.", "The low modes, which move whole molecules or free atoms against one another, weren't tested against measurement.", "A negative frequency is an imaginary one.", "Wavevectors q are in the reciprocal axes of the conventional cell. After ≡ comes the shortest equivalent one.", "The values leave out spin–orbit coupling.", "The remaining notes are on the crystal's structure and ground state.", "In a crystal of molecules, the gap in r²SCAN+rVV10 was typically 35 to 45% narrower than by G₀W₀ in our tests."], "caution": "Some of these results are doubtful; see the notes after them.", "values": {"has_imaginary_modes": null, "highest_frequency_cm-1": 3462, "optical_frequencies_at_gamma_cm-1": [83, 83, 114, 114, 116, 125, 185, 185, 191, 223, 230, 230, 244, 249, 249, 286, 291, 291, 336, 336, 374, 376, 376, 395, 449, 449, 457, 622, 635, 635, 658, 658, 740, 751, 758, 758, 818, 818, 829, 846, 876, 876, 937, 937, 940, 992, 1013, 1013, 1652, 1652, 1668, 1707, 1710, 1710, 2922, 2938, 2938, 3076, 3084, 3084, 3131, 3131, 3227, 3426, 3426, 3431], "highest_longitudinal_frequency_at_gamma_cm-1": 3462, "frequencies_at_zone_boundary_cm-1": {"q = (1/2, 0, 1/2)": [34, 43, 56, 84, 102, 110, 119, 134, 143, 148, 166, 187, 210, 219, 228, 247, 254, 265, 288, 294, 308, 336, 346, 359, 378, 380, 425, 439, 453, 462, 626, 636, 642, 655, 678, 736, 754, 762, 767, 809, 815, 856, 860, 865, 892, 926, 934, 954, 994, 1005, 1021, 1651, 1655, 1668, 1695, 1710, 1727, 2928, 2945, 2959, 3076, 3084, 3110, 3131, 3178, 3238, 3426, 3432, 3445], "q = (0, 0, 3/2) ≡ (0, 1, 1/2)": [40, 40, 75, 87, 87, 97, 125, 141, 141, 160, 160, 198, 208, 210, 210, 267, 267, 269, 286, 286, 319, 319, 321, 359, 359, 361, 390, 477, 478, 478, 629, 629, 651, 668, 668, 724, 744, 767, 767, 827, 827, 844, 859, 859, 880, 912, 955, 955, 991, 1015, 1015, 1655, 1655, 1664, 1696, 1696, 1744, 2931, 2931, 2983, 3094, 3096, 3096, 3136, 3136, 3257, 3417, 3417, 3461], "q = (0, 1/2, 1)": [46, 52, 54, 92, 102, 109, 118, 129, 136, 150, 174, 200, 208, 215, 233, 238, 252, 274, 284, 288, 303, 320, 330, 345, 373, 401, 422, 441, 459, 474, 628, 636, 638, 662, 677, 732, 750, 763, 774, 814, 823, 836, 871, 872, 878, 921, 930, 965, 999, 1007, 1017, 1652, 1655, 1667, 1687, 1714, 1732, 2916, 2949, 2970, 3076, 3094, 3115, 3138, 3148, 3248, 3419, 3427, 3459]}, "dispersion_cm-1": {"(ζ, 0, 0)": {"ζ = 0": [0, 0, 0, 83, 84, 114, 114, 116, 125, 185, 191, 191, 223, 230, 237, 244, 249, 253, 286, 291, 311, 336, 341, 374, 376, 383, 395, 449, 453, 457, 622, 635, 641, 658, 683, 740, 751, 758, 772, 818, 829, 839, 846, 876, 890, 937, 939, 940, 992, 1013, 1020, 1652, 1653, 1668, 1707, 1710, 1715, 2922, 2938, 2942, 3076, 3084, 3101, 3131, 3227, 3227, 3426, 3431, 3462], "ζ = 3/4*": [40, 50, 59, 91, 102, 109, 117, 133, 140, 150, 168, 186, 208, 213, 223, 256, 262, 266, 277, 295, 304, 319, 339, 360, 365, 383, 415, 449, 467, 470, 627, 635, 645, 660, 674, 730, 750, 763, 776, 816, 820, 838, 863, 873, 881, 919, 936, 963, 996, 1005, 1021, 1653, 1655, 1667, 1687, 1714, 1733, 2917, 2940, 2985, 3081, 3090, 3109, 3133, 3150, 3250, 3421, 3424, 3458], "ζ = 3/2": [46, 52, 54, 92, 102, 109, 118, 129, 136, 150, 174, 200, 208, 215, 233, 238, 252, 274, 284, 288, 303, 320, 330, 345, 373, 401, 422, 441, 459, 474, 628, 636, 638, 662, 677, 732, 750, 763, 774, 814, 823, 836, 871, 872, 878, 921, 930, 965, 999, 1007, 1017, 1652, 1655, 1667, 1687, 1714, 1732, 2916, 2949, 2970, 3076, 3094, 3115, 3138, 3148, 3248, 3419, 3427, 3459]}, "(ζ, ζ, 0)": {"ζ = 0": [0, 0, 0, 83, 84, 114, 114, 116, 125, 185, 191, 191, 223, 230, 237, 244, 249, 253, 286, 291, 311, 336, 341, 374, 376, 383, 395, 449, 453, 457, 622, 635, 641, 658, 683, 740, 751, 758, 772, 818, 829, 839, 846, 876, 890, 937, 939, 940, 992, 1013, 1020, 1652, 1653, 1668, 1707, 1710, 1715, 2922, 2938, 2942, 3076, 3084, 3101, 3131, 3227, 3227, 3426, 3431, 3462], "ζ = 1/24*": [-5, 11, 17, 83, 84, 113, 114, 117, 126, 183, 189, 192, 221, 231, 234, 246, 250, 254, 284, 294, 312, 336, 341, 373, 377, 382, 395, 449, 454, 457, 622, 634, 641, 658, 683, 740, 751, 758, 773, 818, 828, 839, 846, 876, 890, 937, 938, 941, 992, 1013, 1020, 1652, 1653, 1667, 1706, 1711, 1716, 2922, 2939, 2943, 3076, 3084, 3102, 3131, 3220, 3233, 3426, 3431, 3462], "ζ = 1/3*": [39, 46, 54, 90, 98, 111, 125, 127, 145, 154, 169, 181, 199, 211, 232, 243, 268, 276, 278, 293, 307, 331, 343, 345, 375, 388, 411, 444, 460, 470, 626, 633, 641, 661, 677, 736, 752, 759, 776, 814, 823, 836, 865, 875, 881, 925, 931, 959, 997, 1009, 1018, 1652, 1655, 1667, 1690, 1714, 1729, 2917, 2946, 2962, 3077, 3088, 3109, 3136, 3167, 3250, 3422, 3427, 3459], "ζ = 1/2": [46, 52, 54, 92, 102, 109, 118, 129, 136, 150, 174, 200, 208, 215, 233, 238, 252, 274, 284, 288, 303, 320, 330, 345, 373, 401, 422, 441, 459, 474, 628, 636, 638, 662, 677, 732, 750, 763, 774, 814, 823, 836, 871, 872, 878, 921, 930, 965, 999, 1007, 1017, 1652, 1655, 1667, 1687, 1714, 1732, 2916, 2949, 2970, 3076, 3094, 3115, 3138, 3148, 3248, 3419, 3427, 3459]}, "(0, 0, ζ)": {"ζ = 0": [0, 0, 0, 83, 83, 114, 114, 116, 126, 185, 185, 208, 225, 230, 230, 249, 249, 252, 286, 291, 291, 336, 336, 376, 376, 392, 425, 449, 449, 457, 635, 635, 638, 658, 658, 741, 751, 758, 758, 818, 818, 837, 876, 876, 882, 937, 937, 943, 993, 1013, 1013, 1652, 1652, 1672, 1709, 1710, 1710, 2938, 2938, 3030, 3084, 3084, 3086, 3131, 3131, 3229, 3426, 3426, 3435], "ζ = 5/8*": [-26, 43, 53, 100, 103, 114, 118, 123, 127, 155, 183, 206, 207, 220, 230, 244, 252, 258, 278, 288, 300, 325, 328, 364, 396, 397, 432, 442, 452, 455, 633, 640, 645, 651, 670, 733, 750, 760, 771, 816, 818, 837, 860, 883, 885, 929, 931, 960, 992, 1003, 1021, 1651, 1653, 1671, 1690, 1720, 1721, 2919, 2940, 3016, 3082, 3088, 3096, 3129, 3140, 3237, 3424, 3425, 3448], "ζ = 3/4*": [-16, 48, 50, 100, 107, 111, 119, 122, 134, 158, 172, 201, 206, 222, 227, 250, 251, 258, 278, 288, 303, 322, 329, 360, 393, 394, 425, 446, 456, 459, 632, 639, 647, 653, 671, 731, 750, 762, 775, 816, 816, 838, 859, 882, 882, 925, 932, 963, 992, 1004, 1022, 1652, 1653, 1670, 1687, 1719, 1726, 2916, 2940, 3011, 3084, 3089, 3098, 3130, 3141, 3241, 3423, 3425, 3452], "ζ = 3/2": [40, 40, 75, 87, 87, 97, 125, 141, 141, 160, 160, 198, 208, 210, 210, 267, 267, 269, 286, 286, 319, 319, 321, 359, 359, 361, 390, 477, 478, 478, 629, 629, 651, 668, 668, 724, 744, 767, 767, 827, 827, 844, 859, 859, 880, 912, 955, 955, 991, 1015, 1015, 1655, 1655, 1664, 1696, 1696, 1744, 2931, 2931, 2983, 3094, 3096, 3096, 3136, 3136, 3257, 3417, 3417, 3461]}}, "density_of_states": {"bin_width_cm-1": 200, "percent_of_modes": [17, 20, 6, 13, 14, 3, 0, 0, 9, 0, 0, 0, 0, 0, 4, 7, 1, 4], "percent_imaginary": 0.1}, "mean_frequency_cm-1": null, "zero_point_energy_meV_per_atom": null, "vibrational_entropy_J_per_K_mol_atoms": null, "isochoric_heat_capacity_J_per_K_mol_atoms": null}, "structure": {"cell": {"a": 8.933, "c": 8.767}, "sites": [["Mg", "3a", 0, 0, -0.0015], ["H", "9b", 0.0224, 0.1834, 0.2527], ["H", "9b", 0.0237, 0.4081, 0.7843], ["H", "9b", 0.0307, 0.5541, 0.5062], ["H", "9b", 0.1341, 0.761, 0.4944], ["Te", "3a", 0, 0, 0.5398], ["O", "9b", 0.0078, 0.8131, 0.8669], ["O", "9b", 0.0593, 0.2043, 0.4335], ["O", "9b", 0.1492, 0.476, 0.8088]], "relaxed_in": "r²SCAN+rVV10", "starting_structure": "a calculated one from the Materials Project"}, "ground_state": {"method": "r²SCAN+rVV10", "program": "our DFT code", "energy_above_hull_meV_per_atom": 0, "magnetic_order": "none"}, "notes_on_the_results": {"notes": ["The force constants are from frozen waves at 4 distinct wavevectors, on a superlattice that is at least 11 Å across. One more wave was calculated, where the interpolation was imaginary. One further wave was calculated apart, and the interpolation doesn't use it.", "It isn't settled whether any mode is imaginary. The lowest calculated mode is 11i cm⁻¹ at q = (0, 0, 3/5). That mode's stiffness is within the calculation's noise of zero. It has 58% of its kinetic energy on Te and 38% on O, and moves the atoms mostly perpendicular to c. Te moves furthest.", "The sums over the modes don't count as values, since they need every mode to be real, which is in doubt. With every imaginary mode, which is 0.1% of all, taken as a real one of the same size, the sums over the zone give a mean frequency of 1050 cm⁻¹, a zero-point energy of 195.3 meV per atom, and at 298 K an entropy of 13.0 and a heat capacity of 12.0 J/(K·mol of atoms). The lowest gap in the spectrum runs from 479 to 622 cm⁻¹.", "The dispersion's lines are in the reciprocal axes of the conventional cell, and run from Γ up to the wave that doubles the primitive cell. A point with * is interpolated, which is least sure for the lowest branches, and can make a real mode imaginary. At ζ = 0 the longitudinal modes have their shift for that direction. A mode with * that lies below the lowest calculated one may be the interpolation's own error. Here the interpolation may well make the lowest modes too soft."]}, "run_times": {"this_property": ["Our DFT code, r²SCAN+rVV10 single point, 3 runs (23 atoms): from 18 s (80 k-points) to 24 s (60 k-points) on 4 vCPUs (Intel Xeon), summing to 61 s.", "Our DFT code, r²SCAN+rVV10 single point, 299 runs: from 4 s (23 atoms, 4×4×4 k-mesh) to 48 s (115 atoms, 12 k-points) on 16 vCPUs, summing to 76 min.", "Our DFT code, r²SCAN DFPT permittivity and Born charges with their ground state (23 atoms, 54 k-points, further k-points of its own for the field's response): 10 s on 16 vCPUs (Intel Xeon).", "phonopy, phonon spectrum and thermal properties from given force constants (23 atoms): 6 s on 4 vCPUs (AMD EPYC).", "phonopy, phonon density of states from given force constants (23 atoms): 4 s on 4 vCPUs (AMD EPYC).", "phonopy, phonon dispersion from given force constants (23 atoms): 2 s on 4 vCPUs (AMD EPYC).", "Together these used 20 vCPU-hours."]}}